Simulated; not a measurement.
{"formula": "Cs2HgTiS4", "space_group": "Fddd", "property": "electric field gradients and quadrupole couplings", "method": {"name": "r²SCAN+rVV10", "program": "dft", "known_error": "These runs use's own PAW data, which differ from the ground state's."}, "notes": ["The gradients are for atoms at rest. Vzz is the tensor's principal value of largest size. A coupling is the size of eQVzz/h, for the isotope's tabulated quadrupole moment Q (Stone, IAEA, INDC(NDS)-0833, 2021).", "Spin–orbit coupling is left out, which can move the gradients at and beside Hg. In our tests it moved some heavy elements' by next to nothing, and Bi's in Bi₂Se₃ by over half.", "We haven't compared a gradient at Hg with measurement, so the known error doesn't cover it.", "The remaining notes are on the crystal's structure and ground state.", "The gap in r²SCAN+rVV10 is typically 20 to 30% too narrow, by our tests."], "values": {"sites": {"Cs": {"Vzz_1e21_V_per_m2": 3.33, "asymmetry": 0.41, "isotope": "133Cs", "quadrupole_coupling_size_MHz": 0.276, "highest_NQR_line_MHz": 0.058}, "Hg": {"Vzz_1e21_V_per_m2": -16.5, "asymmetry": 0.04, "Vzz_axis": "along a", "isotope": "201Hg", "quadrupole_coupling_size_MHz": 155, "highest_NQR_line_MHz": 77.3}, "Ti": {"Vzz_1e21_V_per_m2": 2.06, "asymmetry": 0.54, "isotope": "49Ti", "quadrupole_coupling_size_MHz": 12.3, "highest_NQR_line_MHz": 2.56}, "S": {"Vzz_1e21_V_per_m2": 9.3, "asymmetry": 0.19, "isotope": "33S", "quadrupole_coupling_size_MHz": 15.6, "highest_NQR_line_MHz": 7.85}}}, "structure": {"origin_choice": 2, "cell": {"a": 5.983, "b": 13.969, "c": 24.365}, "sites": [["Cs", "16g", 0.125, 0.125, 0.4455], ["Hg", "8a", 0.125, 0.125, 0.125], ["Ti", "8b", 0.125, 0.125, 0.625], ["S", "32h", 0.0891, 0.2786, 0.929]], "relaxed_in": "r²SCAN+rVV10", "starting_structure": "a guess, made by putting other elements into another crystal's structure, and relaxing or resizing it with learned potentials"}, "ground_state": {"method": "r²SCAN+rVV10", "program": "dft", "energy_above_hull_meV_per_atom": 11, "magnetic_order": "none"}, "run_times": {"this_property": ["r²SCAN+rVV10 single point with electric field gradients (16 atoms, 80 k-points): 14 s on 4 vCPUs (Intel Xeon)."]}}